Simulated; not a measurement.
{"formula": "C13H16O3", "space_group": "P2_1", "property": "electric field gradients and quadrupole couplings", "method": {"name": "r²SCAN+rVV10", "program": "dft", "known_error": "In our tests on 74 crystals, 83 quadrupole couplings of various elements lay typically 10% from the measured ones, and within 25% four times in five, though small ones can be far off."}, "notes": ["The gradients are for atoms at rest. Vzz is the tensor's principal value of largest size. A coupling is the size of eQVzz/h, for the isotope's tabulated quadrupole moment Q (Stone, IAEA, INDC(NDS)-0833, 2021). A site's number counts its element's sites in the structure's order.", "Our tests had no ²H. Where water or a CH₃, NH₃ or NH₄ group turns, a measured coupling is an average, and can be far smaller.", "The remaining notes are on the crystal's structure and ground state.", "In a crystal of molecules, the gap in r²SCAN+rVV10 was typically 35 to 45% narrower than by G₀W₀ in our tests."], "caution": "Some of these results are doubtful; see the notes after them.", "values": {"sites": {"C1": {"Vzz_1e21_V_per_m2": 3.02, "asymmetry": 0.13}, "C2": {"Vzz_1e21_V_per_m2": 2.9, "asymmetry": 0.08}, "C3": {"Vzz_1e21_V_per_m2": 3.08, "asymmetry": 0.1}, "C4": {"Vzz_1e21_V_per_m2": 0.65, "asymmetry": 0.76}, "C5": {"Vzz_1e21_V_per_m2": 1.05, "asymmetry": 0.24}, "C6": {"Vzz_1e21_V_per_m2": 0.87, "asymmetry": 0.49}, "C7": {"Vzz_1e21_V_per_m2": 3.18, "asymmetry": 0.12}, "C8": {"Vzz_1e21_V_per_m2": 2.4, "asymmetry": 0.57}, "C9": {"Vzz_1e21_V_per_m2": 3.91, "asymmetry": 0.99}, "C10": {"Vzz_1e21_V_per_m2": 4.99, "asymmetry": 0.1}, "C11": {"Vzz_1e21_V_per_m2": 1.04, "asymmetry": 0.35}, "C12": {"Vzz_1e21_V_per_m2": 3.01, "asymmetry": 0.13}, "C13": {"Vzz_1e21_V_per_m2": 2.89, "asymmetry": 0.19}, "H1": {"Vzz_1e21_V_per_m2": 2.79, "asymmetry": 0.06, "isotope": "2H", "quadrupole_coupling_size_MHz": 0.193, "highest_NQR_line_MHz": 0.147}, "H2": {"Vzz_1e21_V_per_m2": 2.87, "asymmetry": 0.06, "isotope": "2H", "quadrupole_coupling_size_MHz": 0.199, "highest_NQR_line_MHz": 0.152}, "H3": {"Vzz_1e21_V_per_m2": 2.64, "asymmetry": 0.01, "isotope": "2H", "quadrupole_coupling_size_MHz": 0.182, "highest_NQR_line_MHz": 0.138}, "H4": {"Vzz_1e21_V_per_m2": 2.57, "asymmetry": 0.02, "isotope": "2H", "quadrupole_coupling_size_MHz": 0.177, "highest_NQR_line_MHz": 0.134}, "H5": {"Vzz_1e21_V_per_m2": 2.88, "asymmetry": 0.05, "isotope": "2H", "quadrupole_coupling_size_MHz": 0.199, "highest_NQR_line_MHz": 0.152}, "H6": {"Vzz_1e21_V_per_m2": 2.84, "asymmetry": 0.02, "isotope": "2H", "quadrupole_coupling_size_MHz": 0.197, "highest_NQR_line_MHz": 0.149}, "H7": {"Vzz_1e21_V_per_m2": 2.84, "asymmetry": 0.03, "isotope": "2H", "quadrupole_coupling_size_MHz": 0.196, "highest_NQR_line_MHz": 0.148}, "H8": {"Vzz_1e21_V_per_m2": 3.52, "asymmetry": 0.17, "isotope": "2H", "quadrupole_coupling_size_MHz": 0.243, "highest_NQR_line_MHz": 0.193}, "H9": {"Vzz_1e21_V_per_m2": 2.83, "asymmetry": 0.02, "isotope": "2H", "quadrupole_coupling_size_MHz": 0.195, "highest_NQR_line_MHz": 0.147}, "H10": {"Vzz_1e21_V_per_m2": 2.8, "asymmetry": 0.02, "isotope": "2H", "quadrupole_coupling_size_MHz": 0.194, "highest_NQR_line_MHz": 0.146}, "H11": {"Vzz_1e21_V_per_m2": 2.78, "asymmetry": 0.03, "isotope": "2H", "quadrupole_coupling_size_MHz": 0.192, "highest_NQR_line_MHz": 0.145}, "H12": {"Vzz_1e21_V_per_m2": 2.58, "asymmetry": 0.05, "isotope": "2H", "quadrupole_coupling_size_MHz": 0.179, "highest_NQR_line_MHz": 0.136}, "H13": {"Vzz_1e21_V_per_m2": 2.91, "asymmetry": 0.05, "isotope": "2H", "quadrupole_coupling_size_MHz": 0.201, "highest_NQR_line_MHz": 0.153}, "H14": {"Vzz_1e21_V_per_m2": 2.54, "asymmetry": 0.06, "isotope": "2H", "quadrupole_coupling_size_MHz": 0.176, "highest_NQR_line_MHz": 0.134}, "H15": {"Vzz_1e21_V_per_m2": 2.77, "asymmetry": 0.03, "isotope": "2H", "quadrupole_coupling_size_MHz": 0.191, "highest_NQR_line_MHz": 0.145}, "H16": {"Vzz_1e21_V_per_m2": 2.88, "asymmetry": 0.07, "isotope": "2H", "quadrupole_coupling_size_MHz": 0.199, "highest_NQR_line_MHz": 0.152}, "O1": {"Vzz_1e21_V_per_m2": -16.3, "asymmetry": 0.99, "isotope": "17O", "quadrupole_coupling_size_MHz": 10.1, "highest_NQR_line_MHz": 2.67}, "O2": {"Vzz_1e21_V_per_m2": -13.8, "asymmetry": 0.19, "Vzz_axis": "at 89° to its shortest bond (to C)", "isotope": "17O", "quadrupole_coupling_size_MHz": 8.55, "highest_NQR_line_MHz": 2.55}, "O3": {"Vzz_1e21_V_per_m2": 15.4, "asymmetry": 0.32, "Vzz_axis": "at 30° to its shortest bond (to C)", "isotope": "17O", "quadrupole_coupling_size_MHz": 9.54, "highest_NQR_line_MHz": 2.81}}}, "structure": {"cell": {"a": 7.726, "b": 6.793, "c": 10.3, "beta": 89.42}, "sites": [["C", "2a", 0.0481, -0.0136, 0.0596], ["C", "2a", 0.0946, 0.0764, 0.1751], ["C", "2a", 0.168, 0.9706, 0.9582], ["C", "2a", 0.201, 0.4271, 0.3491], ["C", "2a", 0.2256, 0.3385, 0.5857], ["C", "2a", 0.2313, 0.5873, 0.2482], ["C", "2a", 0.2478, 0.5, 0.4839], ["C", "2a", 0.2619, 0.1493, 0.1913], ["C", "2a", 0.272, 0.1337, 0.5419], ["C", "2a", 0.3103, 0.2472, 0.3166], ["C", "2a", 0.3158, 0.3917, 0.7118], ["C", "2a", 0.3347, 0.0426, 0.9741], ["C", "2a", 0.3819, 0.1306, 0.0904], ["H", "2a", 0.0023, 0.0888, 0.2549], ["H", "2a", 0.0814, 0.4277, 0.9517], ["H", "2a", 0.0642, 0.3843, 0.351], ["H", "2a", 0.0853, 0.3266, 0.603], ["H", "2a", 0.1317, 0.9034, 0.867], ["H", "2a", 0.1579, 0.7185, 0.274], ["H", "2a", 0.1927, 0.541, 0.1513], ["H", "2a", 0.2071, 0.7718, 0.5472], ["H", "2a", 0.2798, 0.2923, 0.7903], ["H", "2a", 0.2798, 0.5414, 0.7397], ["H", "2a", 0.3682, 0.6284, 0.2444], ["H", "2a", 0.3835, 0.549, 0.4818], ["H", "2a", 0.4283, 0.031, 0.8955], ["H", "2a", 0.4473, 0.2893, 0.3135], ["H", "2a", 0.4562, 0.3878, 0.699], ["H", "2a", 0.5127, 0.1851, 0.1023], ["O", "2a", 0.1381, 0.659, 0.5199], ["O", "2a", 0.282, -0.0036, 0.6185], ["O", "2a", 0.2964, 0.093, 0.4167]], "relaxed_in": "r²SCAN+rVV10", "starting_structure": "a measured one from the Crystallography Open Database"}, "ground_state": {"method": "r²SCAN+rVV10", "program": "dft", "energy_above_hull_meV_per_atom": 145, "magnetic_order": "none"}, "notes_on_the_results": {"notes": ["By Löwdin's projections, O1's p orbital along the axis of Vzz holds 1.91 electrons, and the two across it 1.51 each on average; O2's p orbital along the axis of Vzz holds 1.81 electrons, and the two across it 1.49 each on average; O3's p orbital along the axis of Vzz holds 1.27 electrons, and the two across it 1.71 each on average. These counts move charge from anions to cations, so they compare only between sites with like neighbours, and to about 0.03 electron. In our tests such counts followed large changes of a gradient, but not always those of about 10%.", "Where the asymmetry is near 1, Vzz's sign and axis say little.", "The remaining notes are on the crystal's structure and ground state.", "Its volume ends 7% smaller than in the measured structure from which it began. The calculation leaves out thermal and zero-point expansion."]}, "run_times": {"this_property": ["r²SCAN+rVV10 single point with electric field gradients (64 atoms, 72 k-points): 22 s on 16 vCPUs (Intel Xeon).", "r²SCAN+rVV10 single point (64 atoms, 72 k-points): 52 s on 16 vCPUs (Intel Xeon).", "Together these used 20 vCPU-minutes."]}}